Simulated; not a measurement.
{"formula": "La2OSe2", "space_group": "P2_1/c", "property": "Bader charges", "method": {"name": "r²SCAN, with Bader's analysis of the density", "program": "our DFT code", "known_error": "In our tests on over 100 crystals, our DFT code's and VASP's mean charges of an element differed by 0.01 e in the median, and by about 0.3 e at most, in perchlorates, where our DFT code's match a calculation with all the electrons."}, "notes": ["Sites are numbered by element in the order of the structure's list, and are given only where an element's atoms differ by 0.05 e or more.", "A Bader charge is not an oxidation state: in a salt it's usually smaller, and in an alloy it also counts how the atoms share the space.", "Our own script averages the atoms' charges, and gives any maximum of the density on a bond between two like atoms of a non-metal or metalloid to those atoms.", "The remaining notes are on the crystal's structure and ground state.", "The gap in r²SCAN is typically 20 to 30% too narrow, by our tests."], "structure": {"cell": {"a": 9.011, "b": 7.487, "c": 7.453, "beta": 99.47}, "sites": [["La", "4e", 0.0761, 0.1432, 0.3227], ["La", "4e", 0.3563, 0.5524, 0.2448], ["O", "4e", 0.1143, 0.0845, 0.6484], ["Se", "4e", 0.1762, 0.6359, 0.561], ["Se", "4e", 0.4213, 0.2243, 0.4719]], "relaxed_in": "r²SCAN", "starting_structure": "a calculated one from the Materials Project"}, "values": {"mean_charges_e": {"La": 1.95, "O": -1.37, "Se": -1.27}, "charges_of_unlike_sites_e": {"La1": 2.01, "La2": 1.9}, "mean_basin_volumes_Å3": {"La": 20.9, "O": 14.4, "Se": 33.9}}, "ground_state": {"method": "r²SCAN", "program": "our DFT code", "energy_above_hull_meV_per_atom": 0, "magnetic_order": "none"}, "run_times": {"this_property": ["Our DFT code, r²SCAN single point with Bader charges (20 atoms, 80 k-points): 22 s on 16 vCPUs (AMD EPYC)."]}}